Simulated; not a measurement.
{"property": "adsorption energy", "adsorbate": "NH3", "adsorbate_name": "ammonia", "adsorbate_formula": "H3N", "surface": "bare rutile TiO₂(110)", "series": ["Adsorption of the hydrides of C, N, O and F on bare rutile TiO₂(110), changing the element", "Adsorption of NHx on bare rutile TiO₂(110), changing the number of H", "Adsorption of NH3 on the bare (110) faces of rutile oxides, changing the metal", "Adsorption of NH3 on bare TiO₂ and SrTiO₃, changing the form and face", "Adsorption of NH3 on rutile TiO₂(110), changing how the surface is ended"], "definition": "The energy of the slab with one adsorbate, less those of the relaxed clean slab and the free adsorbate, so that a negative one means binding. It has no zero-point, thermal or spin–orbit term.", "method": "Plane-wave PAW DFT, with a dipole correction and Gaussian smearing of 0.01 eV, extrapolated to none. r²SCAN+rVV10 relaxed the slabs at a cutoff of 570 eV with a shifted 2×2 mesh. rev-vdW-DF2, RPBE-D3, HSE06-D3 and ωB97M-V are self-consistent single points on those structures, at 510 eV (570 for ωB97M-V). D3 is the dftd3 library's, with zero damping for RPBE and Becke–Johnson damping for HSE06. The free adsorbate is in a box, at Γ. The DFT code's cutoffs are the middle of a smooth edge, and its single points have its search for lower electronic states. The slab's runs have no spin, and that with the adsorbate was tested for a magnetic state.", "slab": "The slab was cut from the bulk crystal, with 3 trilayers, of which the lowest is held. Its back has split water, which stands in for the crystal below. Its cell has 78 O, 12 H and 36 Ti, and one adsorbate on one side, which is 0.87 per nm².", "search": "The learned potential PET-MAD with D3 proposed poses from 80 starts and 48 further moves. DFT took a few steps in 5 trials, and went on to relax 1. The search was for the whole molecule, and didn't look for its reactions, whose products may lie much lower. Starts were put in contact, so a barrier may lie between the gas and a structure here.", "known_errors": "Against 25 measured energies of small molecules on bare MgO, TiO₂ and ZnO, r²SCAN+rVV10 passed our check. It missed them by 0.12 eV on average (20% of their mean), always binding too strongly, and changes between like cases by 0.08 eV (23%). The other methods' errors in the energies were 9% in rev-vdW-DF2, 17% in RPBE-D3, 24% in HSE06-D3 and 19% in ωB97M-V. In 76 adsorptions of molecules on silicon and, less often, its oxide and nitride, mostly weak ones, the mean differences from our values corrected to CCSD(T) were 8% (0.05 eV) for r²SCAN+rVV10, 10% for rev-vdW-DF2, 12% for ωB97M-V, 15% for RPBE-D3 and 17% for HSE06-D3. In 70 random cases, two searches that were at least as thorough as this one differed by over 0.05 eV in five (by up to 1.2 eV, or about 50%), and in a sixth only one of them found a minimum with the molecule whole. So a lower structure is missed in a few per cent or more. In 25 cases, 1.3 to 2 times the area moved the energy by 0.02 eV on average (1%), and 0.19 at most. In 27 cases on nine crystalline faces, a slab half as thick again moved it by 0.01 eV on average (1%) and 0.08 at most, but on rutile TiO₂(110) the thickness moved it by up to 0.3 eV (12%).", "notes": ["Binding on this face swings with the number of layers. On the bare slab, split water is bound about 0.1 eV (8%) more strongly than the mean for six and seven layers, and NH₃ within 2% of it. The slab's highest filled level lies in its lower half, about 0.3 eV inside the upper half's gap."], "adsorption_energy_eV": {"r²SCAN+rVV10": -1.42, "rev-vdW-DF2": -1.28, "RPBE-D3": -1.24, "HSE06-D3": -1.43, "ωB97M-V": -1.43}, "agreement": "The 5 functionals agree on the sign. They span 0.19 eV, or 13% of r²SCAN+rVV10's value.", "log10_of_the_desorption_rate_per_s": {"about": "Only an estimate, which takes the binding energy for the barrier. Its prefactor of 1e15 per second is assumed, and could be off by two or three powers of ten. Each 0.1 eV of error in the energy is about another, and r²SCAN+rVV10 mostly binds too strongly, so the true rate is probably higher, and may lie outside the range. A reaction may come first.", "150 °C": {"r²SCAN+rVV10": -2, "range_over_the_functionals": [-2, 0]}, "300 °C": {"r²SCAN+rVV10": 3, "range_over_the_functionals": [2, 4]}}, "in_r²SCAN+rVV10": {"geometry": {"about": "A bond here is a distance within 0.4 Å of the sum of two covalent radii, or 0.3 Å with H.", "binding": "Its N is bonded to 1 Ti of the surface. It donates 1 hydrogen bond.", "bonds_to_the_surface": {"adsorbate N (which had bonds to 3 H) to surface Ti (which had bonds to 5 O)": {"ang": [2.23], "bond_index_ICOBI": [0.37]}}, "hydrogen_bonds_ang": [{"adsorbate N–H···O": 2.29}], "height_of_its_lowest_N_over_the_outermost_O_ang": 0.92, "its_most_changed_bonds_free_and_adsorbed_ang": {"N–H": [[1.013, 1.02], [1.013, 1.014], [1.013, 1.014]]}, "angles_free_and_adsorbed_deg": {"at its bonded N": [[106.4, 106.5, 106.5], [107.1, 108.7, 109.0]]}, "largest_move_in_the_slab_but_for_H_ang": {"Ti": 0.14}, "shortest_distance_to_its_periodic_images_ang": 9.49}, "parts_of_the_energy_eV": {"straining_the_slab": 0.24, "straining_the_adsorbate": 0.01, "joining_the_two_in_those_shapes": -1.67}, "rVV10's_term_within_the_whole_eV": -0.17, "bader_charges_e": {"net_on_the_adsorbate's_atoms": 0.12, "at_its_closest_bonds_before_and_after": {"adsorbate N (which had bonds to 3 H)": [-1.05, -1.13], "surface Ti (which had bonds to 5 O)": [2.33, 2.36]}}, "dipole_of_the_free_adsorbate_debye": 1.5, "shift_of_the_vacuum_level_on_adsorption_eV": -0.76, "vibrations": {"about": "Harmonic and unscaled. The slab is fixed but for atoms bonded to the adsorbate (unless 6.5 or more times as heavy as their partner), so some modes are partly the slab's. The zero-point change is with all of it fixed. The adsorbed list has only modes with over 12% of their kinetic energy on the adsorbate. Modes against the surface are rough, and those under 100 cm⁻¹ aren't listed.", "free_per_cm": [3594, 3594, 3467, 1668, 1667, 1039], "adsorbed_per_cm": [3575, 3538, 3408, 1648, 1641, 1212, 637, 605, 394, 266, 166, 149, 116], "change_of_zero_point_energy_on_adsorption_eV": 0.12}, "structure": {"about": "In Å, from the slab's nearest atom, with z along the outward normal.", "cell_ang": [[10.972, 0.0, 0.0], [3.312, 10.46, 0.0], [0.0, 0.0, 27.0]], "adsorbate": ["N 0.11 -0.15 2.22", "H 0.71 -0.95 2.42", "H -0.79 -0.31 2.66", "H 0.51 0.68 2.65"], "nearest_atoms_of_the_slab": ["Ti 0.00 0.00 0.00", "O 1.88 -2.57 1.30", "O 1.95 -0.11 0.13", "O 0.50 1.87 0.17", "O -0.49 -1.89 0.13", "O -1.93 0.09 0.17", "O -1.89 2.58 1.30", "Ti 3.12 -1.75 0.22", "Ti 0.73 -3.50 0.22", "Ti -2.38 -1.76 -0.17", "Ti 2.40 1.74 -0.17", "O 4.29 -0.87 1.30", "O -0.46 -4.36 1.30"]}}, "orbital_levels_from_the_vacuum_eV": {"about": "A thin slab's edges differ from a thick crystal's, and may be those of either face. An empty level within 1.2 eV of the vacuum is left out.", "r²SCAN+rVV10": {"clean_slab_over_the_whole_zone": {"highest_filled": -7.53, "lowest_empty": -5.3}, "free_adsorbate": {"highest_filled": -6.49}, "clean_slab_on_the_mesh": {"highest_filled": -7.59, "lowest_empty": -5.22}, "with_the_adsorbate_on_the_mesh": {"highest_filled": -6.84, "lowest_empty": -4.46, "shares_of_those_on_the_adsorbate": [0.0, 0.0]}}, "HSE06": {"clean_slab_over_the_whole_zone": {"highest_filled": -8.26, "lowest_empty": -4.88}, "free_adsorbate": {"highest_filled": -7.36}, "clean_slab_on_the_mesh": {"highest_filled": -8.33, "lowest_empty": -4.82}, "with_the_adsorbate_on_the_mesh": {"highest_filled": -7.56, "lowest_empty": -4.05, "shares_of_those_on_the_adsorbate": [0.0, 0.0]}}}, "runs_below": "They are those on the slab with its adsorbate, and any that ran out of memory. The references' had like inputs, and are left out with their warnings. The first steps were stopped after six on purpose, which the DFT code can call a failure.", "run_times": ["search for poses with the learned potential PET-MAD-S 1.6.0 and D3 (130 atoms): 1,017 s on 16 vCPUs (AMD EPYC).", "r²SCAN+rVV10 first steps from several poses in the DFT code, 2 runs (130 atoms): 120 to 1,074 s each on 8 vCPUs (AMD EPYC).", "r²SCAN+rVV10 relaxation (130 atoms): 157 s on 8 vCPUs (AMD EPYC).", "r²SCAN+rVV10 forces at displaced structures, for vibrations, in the DFT code (130 atoms): 2,505 s on 8 vCPUs (AMD EPYC).", "r²SCAN+rVV10 single point (130 atoms): 421 s on 16 vCPUs (AMD EPYC).", "rev-vdW-DF2 and RPBE single points (130 atoms): 116 s on 8 vCPUs (AMD EPYC).", "HSE06 single point (130 atoms): 29 s on one H200.", "ωB97M-V single point (130 atoms): 56 s on one H200."]}